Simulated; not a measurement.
{"material": "amorphous Zn₆₆In₁₇W₁₇ oxide", "family": "amorphous oxide semiconductors", "design": {"base": "Zn", "second": "In", "second_percent": 17, "third": "W", "third_percent": 17, "fourth": null, "fourth_percent": 0}, "nominal_atomic_percent": {"In": 7.01, "O": 58.76, "W": 7.01, "Zn": 27.22}, "method": "One cell of this glass, which learned potentials quenched from the melt and DFT then relaxed. One cell's values scatter about the glass's. Springs kept the hot anions from pairing. So fast a quench leaves more disorder than a real glass has, and the composition may really crystallise or unmix. VASP then calculated the cells in r²SCAN+rVV10 at one k-point, without spin. A cell counts as relaxed if no force is over 0.15 eV/Å. A learned potential proposes how the ions follow a strain or a field, and directions in which it slides are pinned. That can leave one cell's modulus a fifth too high. The moduli are Voigt's averages, an upper bound. Neighbours are counted within 1.32 times the cation's usual distance to its three nearest anions, and their means are over the cations. The mean bond length averages each kind of bond's median. The formation energy is from the elements' crystals and molecules, whose runs had their own cutoff and k-meshes, with no correction. The electrons' responses are plain r²SCAN's. The spectrum is of independent electrons on a finer mesh, with the empty bands raised by HSE06's shift. Tauc's line is fitted where α is 30,000 to 200,000 per cm, and no gap is given where it ends well below the cells' lowest transitions. The index is at 633 nm, from ε∞ in a finite field, with that spectrum's dispersion.", "check_against_measurements": {"summary": "Against measurements on dense films and bulk glasses of oxides and oxynitrides, this method's mean error, and its root-mean-square error in a change, were: density 1% low and 5% (45 cases); Young's modulus 18% low and 21% (29 cases); index 1% high and 3% (34 cases); dielectric constant κ 3% low and 37% (76 cases); Tauc gap 13% low and 23% (31 cases, and 1 with no value). Over amorphous materials of all sorts, they were 1% high and 2% for 50 bond lengths, and 1% high and 13% for 53 coordination numbers. No formation energy or thermal conductivity was compared.", "properties": {"density": {"bar": "met", "least_change_taken_as_resolved": "12%"}, "Young's modulus": {"bar": "missed, with an error in a change of 21% (23% among films), against a bar of 11% and 64% for predicting no change", "least_change_taken_as_resolved": "26%"}, "refractive index": {"bar": "missed, with an error in a change of 4.1% among films, against a bar of 3.5% and 19% for predicting no change", "least_change_taken_as_resolved": "7%"}, "dielectric constant κ": {"bar": "missed, with an error in a change of 37% (45% among films), against a bar of 15% and 90% for predicting no change", "least_change_taken_as_resolved": "57%"}, "mean bond length": {"bar": "missed, with an error in a change of 2.7% among films, against a bar of 2% and 22% for predicting no change", "least_change_taken_as_resolved": "4%"}, "mean coordination number": {"bar": "missed, with an error in a change of 13% (15% among films), against a bar of 10% and 69% for predicting no change", "least_change_taken_as_resolved": "17%"}}}, "atoms_in_the_cell": {"In": 8, "O": 60, "W": 7, "Zn": 27}, "density_g_per_cm3": 6.287, "youngs_modulus_gpa": 89.594, "mean_coordination": 4.738, "mean_bond_length_angstrom": 2.001, "formation_energy_ev_per_atom": -1.805, "bulk_modulus_gpa": 89.703, "shear_modulus_gpa": 33.593, "failures": [], "structure_from_the_learned_potential": {"cubic_cell_side_angstrom": 10.941, "positions_angstrom": {"In": [[1.454, 1.191, 8.717], [5.215, 2.221, 0.5], [0.154, 10.404, 0.913], [3.799, 6.26, 4.546], [4.192, 7.124, 10.027], [9.092, 6.456, 7.496], [0.783, 6.608, 10.41], [1.942, 9.407, 4.098]], "O": [[6.611, 9.663, 2.393], [3.231, 5.141, 9.752], [10.089, 6.571, 1.015], [0.468, 2.946, 4.542], [9.348, 10.858, 10.718], [0.265, 10.329, 8.272], [2.145, 4.078, 7.476], [3.491, 8.044, 3.603], [2.412, 7.628, 8.908], [3.789, 2.432, 5.364], [7.438, 8.503, 0.105], [4.728, 10.715, 4.941], [7.612, 1.12, 1.394], [1.881, 9.783, 1.971], [6.515, 1.78, 3.813], [2.779, 4.993, 2.954], [0.104, 8.684, 10.554], [5.446, 4.934, 4.301], [10.925, 10.188, 4.963], [1.161, 4.577, 0.538], [2.555, 10.831, 9.927], [3.371, 2.323, 9.107], [8.128, 3.822, 4.036], [10.467, 5.821, 9.009], [5.846, 0.544, 10.316], [5.43, 3.689, 9.802], [7.872, 4.699, 8.02], [4.286, 6.898, 6.419], [3.401, 3.123, 1.014], [0.836, 1.454, 1.367], [7.523, 6.557, 6.126], [9.705, 9.507, 2.345], [2.509, 9.662, 6.208], [10.373, 4.952, 6.394], [9.495, 3.364, 1.678], [4.938, 4.229, 7.218], [9.514, 1.877, 6.351], [7.35, 6.288, 2.568], [1.735, 1.398, 6.652], [2.271, 0.577, 4.15], [4.626, 5.577, 0.993], [5.989, 6.284, 9.099], [6.673, 2.111, 6.507], [4.76, 8.355, 0.72], [4.488, 0.683, 1.832], [10.747, 7.563, 6.389], [9.942, 5.776, 3.928], [1.837, 5.503, 5.257], [8.613, 8.078, 8.721], [8.046, 0.199, 8.258], [0.153, 2.669, 9.282], [7.894, 5.499, 10.847], [6.61, 3.422, 1.639], [0.73, 7.636, 3.886], [2.432, 6.789, 0.698], [7.923, 10.613, 5.41], [4.935, 8.873, 8.753], [9.285, 1.353, 3.45], [7.943, 2.909, 9.98], [4.203, 0.496, 7.429]], "W": [[7.997, 0.958, 6.636], [7.85, 2.345, 2.72], [3.461, 0.638, 5.833], [7.132, 4.455, 9.612], [3.676, 3.943, 8.481], [0.227, 6.305, 5.112], [2.9, 4.857, 1.203]], "Zn": [[0.225, 4.236, 8.191], [7.824, 1.004, 10.145], [5.841, 5.013, 2.364], [5.893, 6.158, 7.097], [10.881, 3.022, 0.195], [0.429, 1.09, 5.227], [2.597, 0.806, 2.123], [6.479, 7.798, 1.711], [6.716, 8.297, 9.179], [9.252, 10.359, 4.004], [3.561, 8.379, 7.326], [5.681, 0.043, 3.361], [10.925, 2.443, 2.782], [10.41, 7.737, 2.415], [3.125, 8.274, 1.737], [8.905, 7.331, 10.615], [7.478, 5.724, 4.45], [5.378, 10.164, 0.789], [9.61, 9.7, 9.17], [0.513, 9.432, 6.651], [5.584, 3.246, 5.299], [1.621, 9.264, 9.415], [4.4, 10.727, 9.213], [8.141, 10.028, 1.201], [8.878, 5.208, 1.744], [2.061, 3.422, 5.574], [9.629, 3.567, 5.21]]}}, "structure_relaxed_by_dft": {"cubic_cell_side_angstrom": 10.92, "positions_angstrom": {"In": [[1.443, 1.187, 8.703], [5.192, 2.22, 0.495], [0.186, 10.394, 0.883], [3.791, 6.256, 4.535], [4.184, 7.102, 10.014], [9.073, 6.454, 7.477], [0.785, 6.594, 10.371], [1.935, 9.396, 4.082]], "O": [[6.617, 9.64, 2.399], [3.219, 5.126, 9.752], [10.091, 6.553, 1.008], [0.463, 2.948, 4.539], [9.358, 10.86, 10.693], [0.264, 10.312, 8.248], [2.139, 4.066, 7.483], [3.506, 8.047, 3.598], [2.402, 7.584, 8.876], [3.78, 2.428, 5.361], [7.431, 8.5, 0.101], [4.746, 10.705, 4.946], [7.611, 1.106, 1.388], [1.881, 9.769, 1.965], [6.488, 1.802, 3.8], [2.747, 4.986, 2.967], [0.105, 8.662, 10.525], [5.433, 4.929, 4.298], [10.904, 10.163, 4.935], [1.15, 4.578, 0.529], [2.516, 10.8, 9.947], [3.356, 2.293, 9.113], [8.103, 3.819, 4.029], [10.435, 5.807, 8.987], [5.835, 0.544, 10.296], [5.403, 3.677, 9.794], [7.852, 4.704, 7.995], [4.291, 6.897, 6.397], [3.383, 3.107, 1.037], [0.839, 1.463, 1.36], [7.517, 6.573, 6.106], [9.711, 9.499, 2.323], [2.499, 9.648, 6.195], [10.339, 4.943, 6.372], [9.469, 3.354, 1.677], [4.932, 4.217, 7.212], [9.506, 1.855, 6.352], [7.338, 6.283, 2.562], [1.726, 1.405, 6.644], [2.276, 0.58, 4.147], [4.603, 5.581, 1.006], [5.976, 6.256, 9.093], [6.652, 2.092, 6.512], [4.762, 8.336, 0.716], [4.493, 0.683, 1.827], [10.727, 7.545, 6.374], [9.914, 5.759, 3.901], [1.848, 5.497, 5.28], [8.586, 8.073, 8.695], [8.025, 0.166, 8.254], [0.129, 2.655, 9.26], [7.89, 5.5, 10.833], [6.602, 3.419, 1.615], [0.753, 7.604, 3.874], [2.421, 6.779, 0.697], [7.899, 10.569, 5.398], [4.909, 8.852, 8.753], [9.262, 1.353, 3.452], [7.913, 2.907, 9.951], [4.182, 0.48, 7.434]], "W": [[7.979, 0.936, 6.63], [7.842, 2.352, 2.701], [3.449, 0.628, 5.826], [7.108, 4.468, 9.594], [3.676, 3.921, 8.484], [0.228, 6.281, 5.095], [2.881, 4.849, 1.209]], "Zn": [[0.205, 4.214, 8.154], [7.818, 1.011, 10.134], [5.829, 4.999, 2.365], [5.891, 6.128, 7.07], [10.842, 3.02, 0.19], [0.403, 1.091, 5.237], [2.606, 0.831, 2.113], [6.468, 7.78, 1.712], [6.7, 8.304, 9.159], [9.221, 10.325, 3.982], [3.56, 8.37, 7.303], [5.687, 0.044, 3.362], [10.915, 2.435, 2.783], [10.43, 7.738, 2.387], [3.122, 8.263, 1.727], [8.895, 7.316, 10.589], [7.474, 5.729, 4.441], [5.388, 10.14, 0.79], [9.583, 9.685, 9.148], [0.49, 9.404, 6.629], [5.584, 3.214, 5.258], [1.62, 9.228, 9.362], [4.371, 10.713, 9.214], [8.147, 10.011, 1.194], [8.884, 5.213, 1.763], [2.06, 3.423, 5.57], [9.597, 3.55, 5.208]]}}, "run_times": ["melt and quench on the learned potential PET-MAD-S 1.6 (with VASP's single points, to correct its pressure), 6 runs (97 to 104 atoms): 3,011 to 4,914 s each on 16 vCPUs (AMD EPYC).", "r²SCAN+rVV10 relaxation in VASP, 6 runs (97 to 104 atoms): 729 to 3,340 s each on 16 vCPUs (AMD EPYC, Intel Xeon).", "r²SCAN response to a field in VASP, 4 runs (97 to 104 atoms): 1,844 to 3,688 s each on 16 vCPUs (AMD EPYC, Intel Xeon).", "r²SCAN+rVV10 force constants in VASP, 4 runs (97 to 104 atoms): 1,787 to 2,818 s each on 16 vCPUs (AMD EPYC, Intel Xeon).", "r²SCAN+rVV10 elastic constants in VASP, 6 runs (97 to 104 atoms): 2,566 to 6,013 s each on 16 vCPUs (AMD EPYC, Intel Xeon).", "HSE06 levels in VASP, 4 runs (97 to 104 atoms): 258 to 716 s each on 16 vCPUs (AMD EPYC, Intel Xeon).", "r²SCAN optical spectrum in VASP, 4 runs (97 to 104 atoms): 1,383 to 2,225 s each on 16 vCPUs (AMD EPYC, Intel Xeon)."]}